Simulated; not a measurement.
{"material": "amorphous Si₀.₈In₀.₂O₁.₉ on GaN", "family": "amorphous insulators on GaN and silicon carbide", "design": {"channel": "GaN", "host": "Si", "guest": "In", "share": 0.2, "nitrogen": 0}, "what": "one cell of amorphous Si₀.₈In₀.₂O₁.₉", "formula": "In8O76Si32", "method": "Quenched from the melt with the learned potential PET-MAD, which also gave the vibrations, and relaxed with its cell in r²SCAN (our DFT code). The gap with vibrations is from one snapshot, so its difference from the gap at rest is noisy. A gap is at Γ. It passes over one filled level for every 20 anions, and up to as many empty ones that are spread over fewer than ten atoms. The optical permittivity is from r²SCAN in VASP.", "check_against_measurements": {"summary": "Barriers for holes were compared with 18 photoemission values from three groups, mostly of simple oxides on GaN. A change of insulator within one group's values was 0.63 eV off, against 1.03 eV for predicting no change, but among the metal oxides alone it was hardly better than predicting no change. Barriers for electrons failed the same check (1.6 eV off, no better than no change), and oxynitrides, the interface's own dipole and the other properties are unchecked.", "properties": {"barrier for holes": {"bar": "missed, with an error in a change of 0.63 eV, where 0.5 was allowed and predicting no change gives 1.03", "least_change_taken_as_resolved": "0.65 eV"}}, "failed": {"barrier for electrons": "an error in a change of 1.63 eV, against a bar of 0.50 and 1.60 for predicting no change"}}, "known_limit": "Against 12 measured cases on GaN and SiC, ten of this method's conduction edges were within about 0.8 eV, as often high as low. MgO's was about 3 eV too low, and that of an oxide of Al and Ti 1.5 eV too high. So a change in the barrier for electrons between insulators was no better than predicting none.", "caveats": ["By our own rule, a cell is partly crystallised if its cations' strongest Bragg peak is over half a perfect crystal's. Glassy ones have 0.15 to 0.4 of it, and some lie between.", "The hybrid's gaps of these glasses can miss those of real films by about 2 eV either way. Silica's is 9.9 eV against a measured 8.9 (Afanas'ev and Stesmans, 2000), and MgO's barriers on GaN are 2.3 eV for holes and 0.1 for electrons, against a measured 1.2 and 2.8 (Supardan and colleagues, 2019)."], "quench_ps": 13.8, "partly_crystallised": false, "density_g_cm3": 2.875, "optical_permittivity_zz": 2.342, "gap_ev": {"r2scan": 3.735, "hse06": 4.902, "dielectric_dependent_pbe0": 7.476, "dielectric_dependent_pbe0_with_vibrations": 7.231}, "cations": {"In": {"anions_around": 5.0, "median_bond_angstrom": 2.157}, "Si": {"anions_around": 4.0, "median_bond_angstrom": 1.623}}, "largest_force_left_ev_angstrom": 0.019, "structure_from_learned_potential": {"lattice_angstrom": [[12.102, 0.0, 0.0], [0.0, 12.102, 0.0], [0.0, 0.0, 12.102]], "sites_fractional": [["O", 0.6543, 0.1091, 0.9745], ["O", 0.04, 0.4532, 0.5786], ["O", 0.4153, 0.0314, 0.6224], ["O", 0.1971, 0.442, 0.9076], ["Si", 0.0575, 0.3726, 0.2006], ["O", 0.3662, 0.2867, 0.6806], ["O", 0.2797, 0.035, 0.9135], ["Si", 0.0711, 0.4151, 0.943], ["Si", 0.9982, 0.2, 0.9328], ["Si", 0.2522, 0.6668, 0.3915], ["O", 0.9537, 0.078, 0.1878], ["In", 0.595, 0.0436, 0.6636], ["Si", 0.3525, 0.0511, 0.3242], ["O", 0.4952, 0.818, 0.2123], ["Si", 0.862, 0.0897, 0.6156], ["O", 0.9717, 0.8644, 0.4462], ["Si", 0.7111, 0.5312, 0.5859], ["Si", 0.6503, 0.7375, 0.4369], ["Si", 0.2219, 0.1542, 0.8821], ["Si", 0.031, 0.7462, 0.4337], ["O", 0.8395, 0.516, 0.5508], ["O", 0.9904, 0.054, 0.6451], ["O", 0.0171, 0.3178, 0.8687], ["O", 0.6728, 0.8798, 0.6568], ["Si", 0.3233, 0.934, 0.6481], ["Si", 0.9587, 0.5566, 0.5985], ["O", 0.1583, 0.3131, 0.2685], ["O", 0.5476, 0.8213, 0.4609], ["O", 0.4265, 0.4045, 0.2537], ["O", 0.5575, 0.195, 0.128], ["O", 0.4011, 0.5352, 0.8978], ["In", 0.3967, 0.1934, 0.5444], ["O", 0.8248, 0.0115, 0.5117], ["O", 0.0797, 0.3754, 0.07], ["O", 0.6574, 0.7208, 0.0948], ["O", 0.9196, 0.8524, 0.1209], ["Si", 0.6921, 0.616, 0.8329], ["Si", 0.4886, 0.9389, 0.1555], ["O", 0.8582, 0.2192, 0.585], ["O", 0.7617, 0.8814, 0.8725], ["O", 0.3608, 0.8275, 0.5772], ["O", 0.0173, 0.724, 0.8987], ["O", 0.829, 0.9465, 0.301], ["O", 0.6046, 0.0019, 0.1815], ["O", 0.6599, 0.2968, 0.386], ["Si", 0.1229, 0.7255, 0.9838], ["O", 0.76, 0.1821, 0.1797], ["O", 0.4354, 0.1467, 0.3713], ["O", 0.4986, 0.152, 0.7945], ["O", 0.505, 0.3577, 0.8432], ["O", 0.184, 0.8449, 0.9727], ["O", 0.4663, 0.9247, 0.0264], ["Si", 0.4337, 0.4882, 0.1468], ["Si", 0.8774, 0.966, 0.1776], ["O", 0.5086, 0.4277, 0.0536], ["O", 0.7145, 0.5632, 0.7147], ["Si", 0.4148, 0.8309, 0.4544], ["O", 0.5623, 0.9464, 0.8128], ["O", 0.3667, 0.9446, 0.4032], ["O", 0.1242, 0.1695, 0.972], ["O", 0.0797, 0.6817, 0.1024], ["In", 0.7799, 0.8117, 0.0312], ["Si", 0.8457, 0.9087, 0.4284], ["O", 0.9876, 0.5181, 0.9327], ["In", 0.7895, 0.0534, 0.8871], ["O", 0.581, 0.1936, 0.5712], ["O", 0.3847, 0.0112, 0.2025], ["O", 0.2216, 0.6459, 0.944], ["O", 0.2595, 0.552, 0.4576], ["O", 0.9114, 0.2227, 0.0319], ["O", 0.474, 0.3471, 0.4789], ["O", 0.1068, 0.9462, 0.8031], ["O", 0.0445, 0.5011, 0.2353], ["O", 0.1644, 0.7537, 0.4447], ["Si", 0.892, 0.1959, 0.1616], ["Si", 0.0838, 0.6298, 0.2255], ["Si", 0.1729, 0.2194, 0.3679], ["Si", 0.6636, 0.1068, 0.1136], ["O", 0.1645, 0.1468, 0.7591], ["O", 0.4893, 0.6042, 0.1801], ["In", 0.5387, 0.2593, 0.2769], ["Si", 0.1084, 0.0356, 0.7024], ["O", 0.2613, 0.2772, 0.453], ["In", 0.3422, 0.422, 0.4065], ["O", 0.3239, 0.2397, 0.8892], ["Si", 0.9436, 0.6194, 0.8581], ["O", 0.0582, 0.2002, 0.4299], ["O", 0.9465, 0.3001, 0.2278], ["O", 0.7814, 0.9988, 0.0838], ["In", 0.4896, 0.0507, 0.9264], ["Si", 0.4229, 0.2632, 0.7958], ["O", 0.7676, 0.0765, 0.7132], ["Si", 0.2836, 0.5306, 0.9606], ["O", 0.6242, 0.7293, 0.8215], ["O", 0.203, 0.9899, 0.6161], ["O", 0.6242, 0.5299, 0.9064], ["O", 0.6386, 0.6902, 0.3122], ["O", 0.9533, 0.5919, 0.7288], ["O", 0.6555, 0.4111, 0.5765], ["O", 0.3718, 0.7244, 0.3868], ["Si", 0.5115, 0.462, 0.9238], ["O", 0.8134, 0.6457, 0.8915], ["O", 0.9443, 0.1051, 0.8605], ["O", 0.7642, 0.8051, 0.4498], ["Si", 0.6556, 0.8546, 0.785], ["Si", 0.2212, 0.9195, 0.8689], ["In", 0.9832, 0.3076, 0.5306], ["O", 0.9912, 0.6659, 0.5316], ["O", 0.2282, 0.1039, 0.3258], ["O", 0.6511, 0.6286, 0.517], ["Si", 0.603, 0.3111, 0.5051], ["O", 0.0048, 0.6959, 0.3112], ["O", 0.3112, 0.5049, 0.0907], ["O", 0.2112, 0.6403, 0.2659], ["O", 0.3114, 0.8844, 0.7748], ["Si", 0.5728, 0.7092, 0.1968]]}, "structure_after_r2scan": {"lattice_angstrom": [[11.943, -0.081, -0.058], [-0.081, 12.174, 0.188], [-0.058, 0.188, 12.055]], "sites_fractional": [["O", 0.6484, 0.1279, 0.982], ["O", 0.0376, 0.4543, 0.5873], ["O", 0.4184, 0.0286, 0.624], ["O", 0.1937, 0.4458, 0.9029], ["Si", 0.0574, 0.3653, 0.1979], ["O", 0.3752, 0.2969, 0.6704], ["O", 0.2781, 0.0378, 0.9089], ["Si", 0.0687, 0.4128, 0.9421], ["Si", 0.9883, 0.2005, 0.9235], ["Si", 0.2544, 0.6627, 0.4039], ["O", 0.9534, 0.0696, 0.1793], ["In", 0.5974, 0.0423, 0.6622], ["Si", 0.3536, 0.0523, 0.3262], ["O", 0.5026, 0.824, 0.2091], ["Si", 0.8616, 0.0821, 0.6062], ["O", 0.9737, 0.861, 0.4328], ["Si", 0.7056, 0.5348, 0.5922], ["Si", 0.6493, 0.7362, 0.434], ["Si", 0.2159, 0.1536, 0.8724], ["Si", 0.0308, 0.7424, 0.4317], ["O", 0.8355, 0.5212, 0.5607], ["O", 0.9902, 0.0448, 0.6371], ["O", 0.0115, 0.3217, 0.8637], ["O", 0.6478, 0.8744, 0.6587], ["Si", 0.326, 0.9293, 0.6489], ["Si", 0.9581, 0.5582, 0.6061], ["O", 0.1617, 0.3124, 0.2687], ["O", 0.55, 0.8229, 0.4559], ["O", 0.418, 0.4206, 0.2597], ["O", 0.5485, 0.2228, 0.1421], ["O", 0.3981, 0.536, 0.8918], ["In", 0.4015, 0.192, 0.5443], ["O", 0.8259, 0.0069, 0.5002], ["O", 0.0833, 0.3663, 0.0678], ["O", 0.6655, 0.7271, 0.0916], ["O", 0.9336, 0.8403, 0.1286], ["Si", 0.6857, 0.6185, 0.8389], ["Si", 0.4851, 0.944, 0.1527], ["O", 0.8584, 0.2126, 0.577], ["O", 0.7861, 0.8686, 0.857], ["O", 0.3652, 0.8244, 0.5813], ["O", 0.01, 0.7244, 0.9112], ["O", 0.822, 0.9393, 0.2897], ["O", 0.5985, 0.0172, 0.1714], ["O", 0.6744, 0.3039, 0.392], ["Si", 0.125, 0.7258, 0.9879], ["O", 0.7596, 0.1741, 0.1784], ["O", 0.4399, 0.1451, 0.374], ["O", 0.493, 0.1538, 0.7897], ["O", 0.5027, 0.3565, 0.8494], ["O", 0.1863, 0.8456, 0.9774], ["O", 0.4534, 0.9294, 0.0247], ["Si", 0.4261, 0.4994, 0.1469], ["Si", 0.8801, 0.9546, 0.1674], ["O", 0.4972, 0.4313, 0.0583], ["O", 0.7046, 0.5733, 0.7183], ["Si", 0.416, 0.8307, 0.456], ["O", 0.6029, 0.9643, 0.8351], ["O", 0.3655, 0.9445, 0.4065], ["O", 0.1161, 0.1652, 0.9598], ["O", 0.0956, 0.6756, 0.1094], ["In", 0.8025, 0.7988, 0.0206], ["Si", 0.8456, 0.9053, 0.4186], ["O", 0.985, 0.5158, 0.941], ["In", 0.7773, 0.0443, 0.8921], ["O", 0.5851, 0.1956, 0.5733], ["O", 0.3821, 0.0127, 0.2045], ["O", 0.2171, 0.6509, 0.9308], ["O", 0.2707, 0.5564, 0.485], ["O", 0.9068, 0.2208, 0.0268], ["O", 0.4835, 0.3459, 0.4657], ["O", 0.1073, 0.9436, 0.8024], ["O", 0.0392, 0.4918, 0.2304], ["O", 0.1659, 0.7522, 0.4445], ["Si", 0.8922, 0.1872, 0.1565], ["Si", 0.087, 0.6175, 0.2314], ["Si", 0.1761, 0.2208, 0.371], ["Si", 0.6438, 0.1345, 0.118], ["O", 0.1623, 0.1438, 0.7466], ["O", 0.4882, 0.6141, 0.1712], ["In", 0.5341, 0.2804, 0.2933], ["Si", 0.1088, 0.0295, 0.696], ["O", 0.2674, 0.2785, 0.4542], ["In", 0.3429, 0.4303, 0.418], ["O", 0.3158, 0.2432, 0.8775], ["Si", 0.9423, 0.6178, 0.8648], ["O", 0.0618, 0.2041, 0.4374], ["O", 0.9482, 0.2878, 0.2247], ["O", 0.7925, 0.975, 0.0616], ["In", 0.4899, 0.0546, 0.925], ["Si", 0.4214, 0.267, 0.7912], ["O", 0.7685, 0.0647, 0.7039], ["Si", 0.2791, 0.5365, 0.9537], ["O", 0.6204, 0.7332, 0.8336], ["O", 0.2047, 0.9828, 0.6134], ["O", 0.6214, 0.5277, 0.9122], ["O", 0.6396, 0.6908, 0.3097], ["O", 0.9553, 0.5938, 0.7359], ["O", 0.6523, 0.4126, 0.5876], ["O", 0.3722, 0.7262, 0.388], ["Si", 0.5056, 0.4607, 0.9268], ["O", 0.8109, 0.6415, 0.897], ["O", 0.9284, 0.1118, 0.8502], ["O", 0.7664, 0.8005, 0.4519], ["Si", 0.6647, 0.8539, 0.7889], ["Si", 0.2233, 0.9197, 0.8707], ["In", 0.9876, 0.3075, 0.5388], ["O", 0.9919, 0.6678, 0.537], ["O", 0.2291, 0.1062, 0.3307], ["O", 0.6433, 0.6263, 0.5151], ["Si", 0.6132, 0.3136, 0.5092], ["O", 0.0068, 0.6817, 0.3148], ["O", 0.3035, 0.5172, 0.0868], ["O", 0.213, 0.6169, 0.2841], ["O", 0.3157, 0.884, 0.7792], ["Si", 0.5778, 0.715, 0.1908]]}, "run_times": ["r²SCAN and HSE06 on the channel's crystal in our DFT code (4 atoms): 11 s on 16 vCPUs (Intel Xeon).", "melt, quench and vibrations of the glass with PET-MAD, 6 runs (116 atoms): 4,463 to 4,695 s each on 4 vCPUs (AMD EPYC).", "r²SCAN relaxation of the glass in our DFT code, 6 runs (116 atoms): 132 to 743 s each on 16 vCPUs (AMD EPYC, Intel Xeon).", "levels of the glass in our DFT code, once with HSE06 and twice with dielectric-dependent PBE0, 6 runs (116 atoms): 223 to 407 s each on 16 vCPUs (AMD EPYC).", "melt and quench of the insulator on the channel with PET-MAD, 10 runs (293 atoms): 1,203 to 4,029 s each on 16 vCPUs (AMD EPYC).", "r²SCAN relaxation of the stack in our DFT code, 10 runs (383 atoms): 276 to 1,122 s each on 16 vCPUs (AMD EPYC, Intel Xeon)."]}